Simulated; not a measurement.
{"material": "amorphous SiO₂/largely crystalline HfO₂ with an oxide layer of 75% Y and 25% P", "family": "dipole layers between amorphous silica and largely crystalline hafnia", "design": {"dopant": "P", "codopant": "Y", "share": 75}, "added_cations_1e14_per_cm2": {"P": 1.81, "Y": 5.44}, "method": "Learned potentials made this structure. NEP89 quenched the two films, and PET-MAD relaxed them, and then, with every mass set to 25 u, melted the middle of the stack at 5000 K, held it at 3200 K for 4.5 ps, cooled it to 1400 K in 9 ps and then to 100 K, and relaxed it. r²SCAN at 500 eV (PAW, Γ point, dipole correction) then relaxed it for up to 12 steps, towards 0.12 eV/Å. Atoms tagged 0 stayed where the potentials put them, and those tagged 2 moved as one body. The undoped stacks' and crystalline oxides' values were calculated beforehand in the DFT code, with the same PAW files. A threshold shift is the vacuum step of a blank, which is the same stack with a layer of HfO₂, less this stack's. In trials with P alone, no chain of bonds joined the silica to the hafnia in 3 of 16 cells. The shift of such a cell is that of two separate faces with the oxide between them, and not of a bonded gate stack.", "check_against_measurements": "This method missed its check: for six elements, differences between mean shifts were 0.32 V off, where 0.25 was allowed and predicting no change gives 0.44. That supports a large change's direction, and not its size. The other quantities are unchecked. No measured shift was compared for P. Measured with Y alone, in other stacks: −0.14 V for 0.1 nm of its oxide, and −0.22 V for 0.7 nm (Zheng et al., IEEE Transactions on Electron Devices, 2022).", "limits": "There is no silicon channel, gate metal or fixed charge, and the layer was put at the interface by hand. The potentials have no explicit long-range electrostatics. PET-MAD's energies favour large dipoles more than r²SCAN's do, so it probably exaggerates differences between layers. The slab's free faces can set its gap. The melt's height is fixed by an assumed volume for each oxide, which the added thickness mostly repeats.", "note": "This is one small glass. Its step scatters from glass to glass by 0.6 to 1.2 V, depending on the layer, so only the mean of many is a prediction. A state's shares are as the DFT code divides it among the atoms, and another division would give other shares.", "zero_of_the_shifts": "The blank only adds HfO₂ to HfO₂, which should shift nothing, yet its vacuum step lies 0.26 ± 0.05 V from that of the stack with no layer, for an unknown cause. So the zero of these shifts is unsure by about that much, and those from the blank were mostly more negative than the measured ones.", "threshold_shift_of_all_cells_V": {"mean": -0.339, "standard_error": 0.076, "cells": 128, "mean_from_the_stack_with_no_layer": -0.074}, "r2SCAN": {"vacuum_step_hafnia_less_silica_eV": -1.218, "slab_gap_eV": 4.445, "highest_filled_state_shares": {"O": 0.94, "Si": 0.0, "Hf": 0.04, "Y": 0.02, "P": 0.0}, "lowest_empty_state_shares": {"O": 0.47, "Si": 0.01, "Hf": 0.36, "Y": 0.16, "P": 0.01}, "threshold_shift_V": -0.688, "largest_force_left_eV_per_angstrom": 0.07, "dopants": {"P": {"effective_coordination_number": 3.88, "oxygen_bond_angstrom": 1.545, "share_of_its_oxygens_on_Si": 0.12, "share_of_its_oxygens_on_Hf": 0.38}, "Y": {"effective_coordination_number": 4.71, "oxygen_bond_angstrom": 2.241, "share_of_its_oxygens_on_Si": 0.5, "share_of_its_oxygens_on_Hf": 0.38}}, "Si_O_Si_bridges": 43, "oxygens_on_one_Si": 11, "O_O_bonds": 0}, "structure_from_the_learned_potentials": {"cell_angstrom": [10.5, 10.5, 30.0], "elements": "O O O O O Si O Si O O O O Si O Si O Si O Si O O O O Si O Si Si Si O Si O O O Si O Si Si O Si Si O O Si O O Si O Si O O O O O O O Si Si O O O O Si O O O O O O Si O O Si O Hf O O O O Hf Hf O O Hf O O Hf O O Hf O Hf O O O O O Hf O Hf O O O O O O O Hf O O O Hf Hf Hf O O Hf O Hf Hf O O O Hf Hf Hf O O O O O O Hf Hf Hf O O Hf O O O O O O Hf O O Y O O O O Y P O O O Y O O P O Y O Y O Y", "tags": "0001011101010110011000000001011011100000001011011100110001011111101111011222212112112211212122221211222212212112211212122211112221121112111112121111111111111111111111", "positions_angstrom": [[1.98, 3.914, 8.117], [7.871, 2.614, 8.235], [5.545, 5.747, 6.739], [4.709, 7.799, 10.382], [4.013, 0.08, 6.159], [10.343, 0.8, 11.321], [3.579, 4.558, 10.874], [0.792, 1.529, 13.988], [9.98, 6.447, 5.357], [8.473, 7.474, 17.026], [4.756, 4.007, 8.506], [7.948, 9.372, 15.581], [0.583, 4.335, 8.846], [6.734, 9.411, 10.317], [3.567, 8.406, 11.474], [0.914, 9.46, 9.096], [7.845, 2.907, 6.62], [10.238, 9.788, 11.843], [2.031, 10.493, 9.666], [8.814, 4.104, 6.099], [8.344, 1.584, 5.784], [6.611, 7.559, 8.416], [1.002, 4.284, 5.703], [5.262, 9.753, 6.775], [1.362, 9.98, 6.583], [8.335, 0.04, 6.307], [10.143, 5.045, 6.198], [8.614, 7.864, 15.448], [5.351, 8.254, 6.151], [6.921, 6.781, 13.205], [1.345, 10.475, 14.162], [2.798, 0.661, 8.41], [0.064, 1.822, 12.591], [6.427, 9.572, 11.894], [4.859, 9.419, 12.317], [9.176, 7.733, 5.996], [5.084, 4.227, 6.937], [10.095, 8.07, 7.292], [2.203, 3.553, 6.529], [0.196, 9.522, 7.648], [6.27, 3.27, 6.369], [4.989, 9.603, 8.362], [5.755, 1.978, 12.146], [9.394, 0.018, 7.562], [9.035, 1.215, 10.423], [4.874, 3.944, 10.081], [2.123, 1.965, 6.224], [2.244, 5.526, 11.22], [7.148, 8.333, 12.668], [6.091, 4.91, 10.529], [6.756, 10.362, 6.646], [8.835, 9.25, 5.378], [2.415, 7.147, 11.06], [2.86, 8.52, 13.033], [10.26, 2.956, 9.019], [2.582, 0.539, 6.811], [6.294, 7.138, 6.869], [2.956, 9.713, 10.693], [7.734, 7.048, 6.188], [2.152, 5.247, 12.801], [10.253, 1.772, 15.166], [7.271, 4.45, 11.533], [8.377, 3.705, 10.645], [2.114, 2.476, 14.316], [1.214, 1.106, 10.488], [10.331, 5.324, 7.8], [5.212, 2.43, 10.64], [1.009, 5.053, 10.252], [8.809, 2.574, 9.566], [6.721, 0.657, 12.237], [3.7, 4.014, 6.121], [5.733, 8.556, 9.372], [3.627, 2.484, 19.021], [1.786, 7.403, 23.115], [5.283, 0.72, 24.643], [0.035, 1.034, 22.816], [5.282, 3.527, 24.581], [1.75, 4.945, 20.728], [8.786, 2.153, 23.11], [1.904, 1.12, 19.08], [5.07, 6.896, 17.19], [1.783, 0.72, 24.638], [3.536, 3.837, 20.52], [5.243, 2.418, 21.049], [5.287, 8.78, 24.589], [5.286, 7.404, 23.12], [1.879, 7.623, 20.855], [4.064, 8.921, 16.323], [3.536, 10.069, 24.214], [8.943, 10.099, 20.166], [0.037, 10.071, 24.212], [8.895, 1.284, 17.247], [3.535, 1.035, 22.823], [8.786, 5.968, 24.64], [5.281, 5.967, 24.643], [7.039, 8.812, 22.638], [10.494, 8.753, 20.491], [0.035, 6.287, 22.821], [8.544, 1.288, 19.15], [5.338, 4.908, 20.812], [1.784, 5.967, 24.636], [3.535, 6.287, 22.82], [1.782, 3.528, 24.576], [7.035, 6.288, 22.828], [3.72, 1.258, 15.847], [3.529, 3.557, 22.626], [0.033, 4.816, 24.205], [5.186, 7.658, 20.966], [0.035, 8.808, 22.635], [8.745, 2.429, 20.965], [0.104, 3.734, 20.491], [3.531, 4.817, 24.207], [5.284, 2.153, 23.114], [1.626, 10.136, 20.488], [8.739, 7.766, 21.056], [7.037, 10.07, 24.219], [3.652, 0.01, 18.986], [1.784, 2.152, 23.107], [7.092, 9.052, 20.539], [1.788, 8.778, 24.584], [8.784, 3.529, 24.579], [0.03, 3.558, 22.622], [1.766, 6.286, 19.144], [5.232, 1.228, 19.456], [8.914, 5.946, 18.408], [8.947, 4.916, 20.347], [7.033, 3.561, 22.628], [7.035, 1.038, 22.829], [8.787, 8.78, 24.592], [10.481, 2.276, 19.047], [5.328, 10.202, 20.842], [7.033, 4.818, 24.212], [7.129, 3.921, 20.514], [3.522, 9.133, 20.522], [6.815, 7.843, 19.026], [8.79, 0.721, 24.64], [5.346, 6.346, 19.354], [1.821, 2.385, 20.916], [8.885, 4.738, 16.939], [0.012, 7.449, 18.974], [3.584, 5.33, 19.041], [3.544, 8.811, 22.633], [6.905, 2.498, 19.078], [8.786, 7.406, 23.12], [6.983, 5.282, 18.911], [4.5, 1.852, 13.135], [0.74, 8.388, 13.021], [2.42, 6.944, 16.992], [5.444, 6.164, 13.324], [3.794, 3.802, 15.498], [1.926, 2.704, 16.859], [10.208, 3.138, 16.951], [2.947, 2.565, 15.737], [3.648, 7.962, 18.787], [7.838, 5.758, 12.279], [7.7, 6.823, 14.631], [6.513, 8.851, 17.171], [0.899, 10.496, 17.81], [10.114, 8.151, 14.903], [3.722, 7.688, 17.182], [0.379, 4.895, 18.595], [10.097, 10.302, 16.176], [6.569, 3.369, 12.594], [4.088, 4.453, 13.44], [6.794, 10.446, 18.728], [3.648, 10.378, 14.079]]}, "structure_after_r2SCAN": {"cell_angstrom": [10.5, 10.5, 30.0], "elements": "O O O O O Si O Si O O O O Si O Si O Si O Si O O O O Si O Si Si Si O Si O O O Si O Si Si O Si Si O O Si O O Si O Si O O O O O O O Si Si O O O O Si O O O O O O Si O O Si O Hf O O O O Hf Hf O O Hf O O Hf O O Hf O Hf O O O O O Hf O Hf O O O O O O O Hf O O O Hf Hf Hf O O Hf O Hf Hf O O O Hf Hf Hf O O O O O O Hf Hf Hf O O Hf O O O O O O Hf O O Y O O O O Y P O O O Y O O P O Y O Y O Y", "tags": "0001011101010110011000000001011011100000001011011100110001011111101111011222212112112211212122221211222212212112211212122211112221121112111112121111111111111111111111", "positions_angstrom": [[1.98, 3.914, 8.117], [7.871, 2.614, 8.235], [5.545, 5.747, 6.739], [4.695, 7.825, 10.394], [4.013, 0.08, 6.159], [10.291, 0.836, 11.27], [3.554, 4.564, 10.86], [0.661, 1.661, 13.924], [9.98, 6.447, 5.357], [8.205, 7.694, 17.005], [4.756, 4.007, 8.506], [7.627, 9.49, 15.455], [0.583, 4.335, 8.846], [6.697, 9.44, 10.326], [3.53, 8.436, 11.487], [0.914, 9.46, 9.096], [7.845, 2.907, 6.62], [10.163, 9.84, 11.821], [2.021, 10.503, 9.663], [8.814, 4.104, 6.099], [8.344, 1.584, 5.784], [6.611, 7.559, 8.416], [1.002, 4.284, 5.703], [5.262, 9.753, 6.775], [1.362, 9.98, 6.583], [8.335, 0.04, 6.307], [10.143, 5.045, 6.198], [8.374, 8.015, 15.416], [5.351, 8.254, 6.151], [6.852, 6.788, 13.177], [1.189, 10.603, 14.137], [2.798, 0.661, 8.41], [-0.017, 1.906, 12.498], [6.37, 9.579, 11.902], [4.808, 9.406, 12.358], [9.176, 7.733, 5.996], [5.084, 4.227, 6.937], [10.095, 8.07, 7.292], [2.203, 3.553, 6.529], [0.196, 9.522, 7.648], [6.27, 3.27, 6.369], [4.989, 9.603, 8.362], [5.708, 1.988, 12.165], [9.394, 0.018, 7.562], [8.985, 1.217, 10.372], [4.85, 3.947, 10.083], [2.123, 1.965, 6.224], [2.231, 5.548, 11.208], [7.111, 8.328, 12.631], [6.073, 4.904, 10.531], [6.756, 10.362, 6.646], [8.835, 9.25, 5.378], [2.436, 7.157, 11.056], [2.738, 8.611, 13.022], [10.26, 2.956, 9.019], [2.582, 0.539, 6.811], [6.294, 7.138, 6.869], [2.96, 9.751, 10.69], [7.734, 7.048, 6.188], [2.126, 5.254, 12.784], [10.076, 1.951, 15.055], [7.249, 4.445, 11.536], [8.372, 3.723, 10.646], [1.985, 2.6, 14.245], [1.182, 1.115, 10.466], [10.331, 5.324, 7.8], [5.166, 2.437, 10.661], [0.996, 5.071, 10.241], [8.799, 2.598, 9.559], [6.66, 0.661, 12.257], [3.7, 4.014, 6.121], [5.724, 8.558, 9.376], [3.323, 2.687, 18.931], [1.468, 7.617, 23.023], [4.966, 0.934, 24.55], [-0.282, 1.247, 22.724], [4.965, 3.741, 24.488], [1.433, 5.153, 20.658], [8.469, 2.367, 23.018], [1.6, 1.319, 18.971], [4.781, 7.069, 17.103], [1.466, 0.934, 24.546], [3.225, 4.036, 20.43], [4.938, 2.623, 20.949], [4.97, 8.994, 24.497], [4.969, 7.618, 23.027], [1.578, 7.83, 20.766], [3.816, 9.091, 16.217], [3.219, 10.282, 24.122], [8.653, 10.288, 20.024], [-0.28, 10.284, 24.12], [8.598, 1.486, 17.119], [3.218, 1.248, 22.73], [8.468, 6.181, 24.548], [4.963, 6.18, 24.55], [6.722, 9.026, 22.545], [10.182, 8.952, 20.408], [-0.282, 6.5, 22.728], [8.239, 1.488, 19.026], [5.025, 5.11, 20.73], [1.466, 6.18, 24.544], [3.218, 6.501, 22.728], [1.464, 3.741, 24.483], [6.717, 6.502, 22.735], [3.465, 1.371, 15.858], [3.211, 3.77, 22.533], [-0.285, 5.03, 24.113], [4.861, 7.862, 20.874], [-0.282, 9.021, 22.542], [8.437, 2.614, 20.859], [-0.202, 3.921, 20.396], [3.214, 5.031, 24.114], [4.967, 2.366, 23.021], [1.295, 10.33, 20.359], [8.417, 7.974, 20.957], [6.719, 10.284, 24.126], [3.343, 0.204, 18.91], [1.467, 2.366, 23.014], [6.79, 9.256, 20.438], [1.471, 8.992, 24.492], [8.467, 3.742, 24.487], [-0.287, 3.772, 22.53], [1.458, 6.477, 19.078], [4.928, 1.424, 19.36], [8.62, 6.127, 18.35], [8.641, 5.102, 20.276], [6.716, 3.775, 22.535], [6.718, 1.252, 22.737], [8.47, 8.993, 24.5], [10.178, 2.465, 18.937], [5.029, 10.409, 20.747], [6.716, 5.031, 24.119], [6.812, 4.108, 20.42], [3.215, 9.332, 20.432], [6.492, 8.042, 18.939], [8.473, 0.935, 24.548], [5.039, 6.539, 19.276], [1.507, 2.588, 20.818], [8.592, 4.918, 16.89], [-0.287, 7.634, 18.903], [3.27, 5.527, 18.965], [3.227, 9.024, 22.54], [6.6, 2.695, 18.977], [8.469, 7.62, 23.028], [6.678, 5.483, 18.842], [4.455, 1.879, 13.164], [0.618, 8.523, 13.092], [2.139, 7.148, 16.868], [5.368, 6.195, 13.268], [3.659, 3.892, 15.483], [1.675, 2.914, 16.758], [9.935, 3.331, 16.834], [2.746, 2.7, 15.698], [3.352, 8.161, 18.678], [7.796, 5.751, 12.299], [7.587, 6.863, 14.625], [6.224, 9.044, 17.079], [0.625, 10.722, 17.662], [9.88, 8.352, 14.914], [3.443, 7.866, 17.09], [0.088, 5.079, 18.523], [9.807, 10.504, 16.065], [6.548, 3.365, 12.593], [4.03, 4.472, 13.427], [6.501, 10.643, 18.63], [3.52, 10.45, 14.099]]}, "run_times": ["melt and quench of 2 cells with the learned potential PET-MAD, 64 runs (166 atoms): 2,109 to 5,119 s each on 4 vCPUs (AMD EPYC, Intel Xeon).", "r²SCAN relaxation, 128 runs (166 atoms): 110 to 1,414 s each on 16 vCPUs (AMD EPYC, Intel Xeon).", "HSE06 single point, 4 runs (166 atoms): 738 to 1,141 s each on 16 vCPUs (Intel Xeon)."]}